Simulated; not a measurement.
{"formula": "Mg3Ni2Zn", "space_group": "Fd-3m", "property": "orbital make-up of the electronic states", "method": {"name": "r²SCAN, with Löwdin's projections of the states", "program": "our DFT code", "known_error": "In our tests on 61 crystals, our DFT code and VASP agreed within 0.05 eV on a centre and 1 point on a share nine times in ten, but another choice of orbitals often changes a share by 10 to 60% of itself, and typically moves a centre by 0.1 eV, or by 0.3 for an early metal's d and 0.7 for a metal's p."}, "notes": ["Our DFT code projects the states on free atoms' orbitals, made orthogonal by Löwdin's method, and our own script averages over energy, so counts and shares are approximate.", "A shell's centre is the mean energy of the middle 80% of its filled states, over all its element's atoms, and its marks are the means around their 10% and 90% points. Its count includes its share of the bonds, so a formally empty shell has one too.", "In our tests against measurement (in arXiv:1505.05245 and arXiv:2007.11150), r²SCAN put the d states of Zn and Cd 1.6 to 3.2 eV too high.", "Energies are from the Fermi level, and states are counted down to −12 eV, or −17 for Zn 3d. A shell may have gaps between its marks, so its centre is a mean and needn't be a level. Weight in a distant band can pull a mark far out, and the centre too.", "Densities of states are of both spins, and are converged to about 5%, except beside narrow peaks and in dips. Those at the Fermi level are averaged over about 0.1 eV, so beside a steep edge they take in its tail."], "caution": "Some of these results are doubtful; see the notes after them.", "structure": {"origin_choice": 2, "cell": {"a": 11.407}, "sites": [["Mg", "48f", 0.4269, 0.125, 0.125], ["Ni", "32e", 0.2052, 0.2052, 0.2052], ["Zn", "16c", 0, 0, 0]], "relaxed_in": "r²SCAN", "starting_structure": "a guess, made by putting other elements into another crystal's structure, and relaxing or resizing it with learned potentials"}, "values": {"filled_shells": {"Ni 3d": {"electrons_per_atom": 9.1, "centre_eV": -1.62, "lower_mark_eV": -2.9, "upper_mark_eV": -0.8}, "Zn 3d": {"electrons_per_atom": 10.0, "centre_eV": -7.36, "lower_mark_eV": -7.5, "upper_mark_eV": -7.2}}, "states_at_the_fermi_level_per_eV_per_atom": 0.62, "mean_states_per_eV_per_atom_in_ranges_from_the_fermi_level": {"−1.5 to 0 eV": 1.25, "−0.3 to 0 eV": 0.63, "0 to 0.3 eV": 0.49, "0 to 1.5 eV": 0.33}, "shares_at_the_fermi_level_percent": {"Ni 3d": 42, "Zn 3d": 1, "the rest": 58}, "states_at_the_fermi_level_per_eV_per_atom_of_its_element": {"Ni 3d": 0.78, "Zn 3d": 0.019}}, "ground_state": {"method": "r²SCAN", "program": "our DFT code", "energy_above_hull_meV_per_atom": 0, "magnetic_order": "none"}, "notes_on_the_results": {"notes": ["Within 1.5 eV of the Fermi level the density of states, per eV and atom and averaged over about 0.1 eV, is highest (2.44) at −1.40 eV. It stays above half of that from −2.08 to −0.83 eV, which reaches beyond those 1.5 eV. Within 1.5 eV of the Fermi level it is lowest (0.25) at the upper end of that range.", "The rest of the states lies in shells that aren't named, such as most elements' outer s, or in no orbital, as between the atoms. At the Fermi level it is so large that the named shells are a poor description. Most metals' empty p shells aren't projected on, so their neighbours' counts and shares take in part of that weight."]}, "run_times": {"this_property": ["Our DFT code, r²SCAN single point with density of states (24 atoms, 6×6×6 k-mesh, 10×10×10 k-mesh for the density of states): 30 s on 16 vCPUs (AMD EPYC)."]}}